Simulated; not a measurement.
{"formula": "Na5Al3F14", "space_group": "P4/mnc", "property": "relaxed structure and ground state", "method": {"name": "rVV10", "program": "VASP 6.6.1", "in_general": "The crystal is relaxed with density functional theory in VASP, a plane-wave PAW code, using rVV10, a nonlocal van der Waals functional, with spin. DFT starts from a learned potential's guess (PET-MAD or PET-OMat) where that lies near the starting structure, and from the starting structure too where the guess goes far. A few collinear magnetic orders are tried wherever a moment survives, and the relaxation keeps the starting symmetry unless such an order lowers it. All this is at 0 K, for perfectly ordered crystals, without zero-point energy, spin–orbit coupling or a Hubbard U. VASP gives the energies, forces and stresses, and our own optimiser moves the atoms and the cell, with the stress corrected for the finite cutoff."}, "values": {"volume_Å3_per_atom": 11.73, "density_g_per_cm3": 2.97, "formation_energy_eV_per_atom": -3.385, "band_gap_eV": 6.4, "least_direct_gap_eV": 6.42, "magnetic_order": "none"}, "structure": {"cell": {"a": 7.032, "c": 10.439}, "sites": [["Na", "2a", 0, 0, 0], ["Na", "8g", 0.2203, 0.7203, 0.25], ["Al", "2b", 0, 0, 0.5], ["Al", "4c", 0, 0.5, 0], ["F", "4e", 0, 0, 0.3259], ["F", "8h", 0.2522, 0.5751, 0], ["F", "16i", 0.041, 0.3189, 0.1215]], "relaxed_in": "rVV10", "starting_structure": "a measured one from the Crystallography Open Database", "before_relaxation": {"space_group": "P4/mnc", "cell": {"a": 7.014, "c": 10.402}, "sites": [["Na", "2a", 0, 0, 0], ["Na", "8g", 0.2232, 0.7232, 0.25], ["Al", "2b", 0, 0, 0.5], ["Al", "4c", 0, 0.5, 0], ["F", "4e", 0, 0, 0.3289], ["F", "8h", 0.2523, 0.5642, 0], ["F", "16i", 0.0364, 0.3206, 0.1198]]}}, "measured": ["Measured at an unlisted temperature: a = 7.014 Å and c = 10.402 Å (Jacoboni et al., Journal of Solid State Chemistry, 1981; COD 9012139). The relaxed volume is 0.9% larger. In the measured cell, the relaxed fractional coordinates put every atom within 0.08 Å of its measured place."], "notes_on_the_results": {"notes": ["Relaxed Na₅Al₃F₁₄: space group P4/mnc, 44 atoms in the primitive cell, 11.73 Å³ per atom, 2.97 g/cm³", "Neighbours: Na1 has 8 F at 2.59 Å [distorted NaF₈ cube]. Na2 has 8 F (4 at 2.26 to 2.29 and 4 at 2.63 to 2.81 Å) [2 more F at 3.37 Å]. Al1 and Al2 have 6 F at 1.82 to 1.85 Å [AlF₆ octahedron]. F1 has 1 Al at 1.82 Å and 4 Na at 2.63 Å. F2 has 2 Al at 1.82 and 1.85 Å (147° apart) and 2 Na at 2.81 Å. F3 has 1 Al at 1.82 Å and 3 Na (1 at 2.26, 1 at 2.29 and 1 at 2.59 Å). The shortest Na–Al distance is 3.41 Å, Al–Al 3.52 Å and Na–Na 3.54 Å.", "Formation energy: −3.385 eV per atom, from bcc Na (space group Im-3m), fcc Al (space group Fm-3m) and F₂ molecules.", "Magnetism: no moments survive from a start with parallel spins.", "Band gap (rVV10): 6.40 eV, indirect, from M to Γ. The least direct gap is 6.42 eV, at Γ."]}, "run_times": {"this_calculation": ["The learned potential PET-MAD, first guess at the structure, which DFT may not use (44 atoms): 10 s on 4 vCPUs (Intel Xeon).", "VASP, rVV10 single point, 2 runs (44 atoms): 89 s (8 k-points, spin-polarised, light settings) and 2.7 min (36 k-points) on 32 vCPUs (AMD EPYC).", "The learned potential PET-OMat, finite-difference Hessian to precondition DFT's relaxation (44 atoms): 9 s on 4 vCPUs (Intel Xeon).", "VASP, rVV10 relaxation (44 atoms, 8 k-points, 3 steps): 3.5 min on 32 vCPUs (AMD EPYC).", "VASP, rVV10 single point with band energies (44 atoms, 36 k-points, bands at 50 k-points): 7.5 min on 32 vCPUs (AMD EPYC).", "Together these used 8.1 vCPU-hours."]}}